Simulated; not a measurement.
{"formula": "CdBr2", "space_group": "R-3m", "property": "relaxed structure and formation energy", "method": {"name": "r²SCAN+rVV10", "program": "dft", "known_error": "On layered crystals in our tests, it missed measured formation enthalpies by 0.08 eV per atom and volumes by 1.9% on average. Its competing phases and elements may have used any of our builds. Put on one zero, their energies agreed within 0.13 meV per atom in nine of ten, but about one magnetic run in fifty ended in another state."}, "notes": ["A learned potential took the relaxation's first steps, and DFT finished it. No distortion of lower symmetry was looked for, except any that an order of spins or orbitals brings, so the crystal may be unstable against one.", "The hull is built from a list of measured and predicted phases of these elements, in the same method. Most of those were relaxed by a learned potential and then loosely by DFT, which in a few left the potential's cell as it was.", "A label such as Cd1 counts that element's sites, in the structure's order.", "The formation energy is relative to hcp Cd and solid Br₂.", "The relaxed crystal is itself among the listed phases, one from the Materials Project.", "The gap of a halide in r²SCAN+rVV10 is typically 25 to 35% too narrow, by our tests."], "values": {"formation_energy_eV_per_atom": -1.048, "energy_above_hull_meV_per_atom": 0, "cohesive_energy_eV_per_atom": 2.48, "band_gap_eV": 3.45, "gap_is_direct": true, "least_direct_gap_eV": 3.45, "density_g_per_cm3": 5.24, "volume_Å3_per_atom": 28.74, "magnetic_order": "none", "dimensions_of_bonding": 2, "is_polar": false, "nearest_neighbours_Å": {"Cd–Br": 2.78}, "neighbours": {"Cd1": "6 Br at 2.78 Å [CdBr₆ octahedron]", "Cd2": "6 Br at 2.78 Å [CdBr₆ octahedron]", "Br1": "3 Cd at 2.78 Å", "Br2": "3 Cd at 2.78 Å"}, "shortest_distances_of_other_pairs_Å": {"Cd–Cd": 3.98}, "lowest_mixture_of_other_formulas": [{"formula": "Cd13Br28", "space_group": "Cm", "share_of_atoms": 0.911, "formation_energy_eV_per_atom": -0.97, "structure_is_by_analogy": true}, {"formula": "CdBr", "space_group": "I4/mmm", "share_of_atoms": 0.089, "formation_energy_eV_per_atom": -0.714, "structure_is_by_analogy": true}], "energy_above_that_mixture_meV_per_atom": -101}, "measured": ["Measured on CdBr2 (C19, R-3m): density 5.192 g/cm³.", "Measured on CdBr2 (hexagonal): density 5.192 g/cm³.", "Measured on CdBr2 (C19, R-3m): formation enthalpy -314.3 kJ/mol (298 K).", "Measured on CdBr2 (C19, R-3m): formation enthalpy -316.2 kJ/mol (298.15 K)."], "structure": {"cell": {"a": 3.98, "c": 37.706}, "sites": [["Cd", "3a", 0, 0, 0], ["Cd", "3b", 0, 0, 0.5], ["Br", "6c", 0, 0, 0.1251], ["Br", "6c", 0, 0, 0.2918]], "relaxed_in": "r²SCAN+rVV10", "before_relaxation": {"source": "a calculated one from the Open Quantum Materials Database", "space_group": "R-3m", "cell": {"a": 4.026, "c": 38.029}, "sites": [["Cd", "3a", 0, 0, 0], ["Cd", "3b", 0, 0, 0.5], ["Br", "6c", 0, 0, 0.1249], ["Br", "6c", 0, 0, 0.2916]]}}, "notes_on_the_results": {"notes": ["Through its 6 Br, each Cd shares edges with 6 Cd.", "The strongest bonds, judged by their lengths, form layers, and the shortest contact between those is Br–Br at 3.90 Å.", "Another structure of this formula, a measured one (COD 8104257) in space group P6_3mc, is level with the crystal, and has nearly the same volume.", "No moments survive from a start with parallel spins.", "The band gap is direct, at Γ."]}, "run_times": {"relaxation_and_ground_state": ["r²SCAN+rVV10 single point (6 atoms, 64 k-points, spin-polarised): 8 s on 4 vCPUs (AMD EPYC).", "r²SCAN+rVV10 relaxation (6 atoms, 64 k-points, 6 steps): 8 s on 4 vCPUs (AMD EPYC).", "r²SCAN+rVV10 relaxation (6 atoms, 256 k-points, 2 steps): 6 s on 16 vCPUs (AMD EPYC).", "r²SCAN+rVV10 single point with band energies, 3 runs (6 atoms, 64 k-points): from 6 s (bands at 31 k-points) to 8 s (bands at 48 k-points) on 4 vCPUs (AMD EPYC), summing to 20 s.", "Together these used 4.0 vCPU-minutes."]}}